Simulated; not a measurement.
{"molecule": "AuMe(C2H4)", "what": "The cross section and rate for the ionisation of (ethylene)(methyl)gold by electrons, with its polarisability, in the gas", "formula": "C3H7Au", "ligands": {"Me": "methyl", "C2H4": "ethylene"}, "about": "Each species is calculated as one molecule in vacuum, in its lowest form found. Molecules are chosen to fill series, and some have never been made.", "series": ["The ions of AuMeL (L neutral), in the gas"], "method": {"structure": "The lowest form found of the neutral, a singlet, from starts that the learned potential OrbMol-v2 proposed. It was relaxed in ωB97X-D3(BJ), in PySCF.", "cross_section": "The binary-encounter-Bethe (BEB) model of Kim and Rudd (Phys. Rev. A 50, 3954), a formula with no fitted constant, on the binding and kinetic energies of Hartree–Fock orbitals from PySCF 2.15.1. Those are in def2-TZVP. The level with the largest share (100%) of the orbital that ωB97X-D3(BJ)'s ion lacks is moved to ωB97M-V's vertical ionisation energy, as is any that lies above that, and the others keep Hartree–Fock's energies, which are often too deep. The rates depend strongly on those levels, so they're rougher than the peak. It's the total over all the ions that a collision gives, but leaves out excitation followed by autoionisation. Orbitals of like energies are listed together. Atoms beyond Ne have that basis uncontracted, and SBKJC core potentials, after Huo and Kim (Chem. Phys. Lett. 319, 576). Ionisation from those cores is left out.", "on_G₀W₀'s_levels": "The same sum, on ωB97X-D3(BJ)'s orbitals in that basis, with their binding energies from PySCF's G₀W₀ (density-fitted, by analytic continuation), and with no level moved. Each estimates a band of the photoelectron spectrum, without spin–orbit coupling, though beyond about 20 eV a real band often breaks up into satellites. Levels that DFT puts deeper than 40 eV only keep DFT's energies, and are marked so. A level's make-up is Löwdin's, in the free atoms' orbitals.", "dipole_and_polarisability": "ωB97M-V without its VV10 term, in PySCF, with all electrons in x2c-TZVPPall and diffuse functions. The polarisability is the electronic part alone, from the dipole in small static fields."}, "checks_against_measurements": ["On 1 measured peak cross section of a transition metal's compound, BEB on Hartree–Fock's levels is off by 0.30 Å² (2.0%), but that is too few to judge. BEB on G₀W₀'s levels is off by 9.7%.", "The rates, and the cross sections away from the peak, aren't checked.", "On 23 measured first photoelectron bands of transition metals' compounds (mostly closed shells), G₀W₀ is off by a mean of 0.25 eV (2.6%) and at most 0.7 eV, which passes the limit of 5% that was set beforehand. Their deeper levels aren't checked.", "On 16 measured polarisabilities (of hydrides, halides, three metallocenes and OsO4), ωB97M-V is off by a mean of 0.31 Å³ (3.6%), which passes the limit of 6% that was set beforehand, as do its trends. It had no case like this one, so this counts as unchecked."], "vertical_ionisation_energy_eV": {"ωB97M-V": 8.68, "PBE0-D3(BJ)": 8.7, "r²SCAN-D4": 8.75, "B2GP-PLYP-D3(BJ)": 8.84, "CCSD(T)": 8.91}, "Hartree–Fock_orbitals_[binding_eV,kinetic_eV,electrons]": [[8.7, 30.9, 2, "moved to the ionisation energy"], [11.1, 41.2, 2], [11.9, 57.3, 4], [12.4, 68.3, 4], [14.2, 35.3, 4], [14.4, 42.7, 2], [15.1, 29.7, 2], [17.4, 34.2, 2], [18.8, 26.0, 2], [22.9, 34.2, 2], [23.8, 33.4, 2], [29.6, 39.7, 2], [75.0, 67.9, 6], [127.8, 52.3, 2], [305.9, 435.9, 6]], "BEB_cross_section_Å²": {"10 eV": 0.253, "12 eV": 0.733, "15 eV": 2.23, "20 eV": 5.28, "30 eV": 9.66, "50 eV": 13.3, "70 eV": 14.1, "100 eV": 13.8, "200 eV": 11.1, "500 eV": 6.65, "1000 eV": 4.06}, "its_peak": {"eV": 76, "Å²": 14.1}, "BEB_rate_coefficient_for_Maxwellian_electrons_m³_per_s": {"kT = 2 eV": {"value": 4.4e-16, "with_the_methods'_highest_and_lowest_ionisation_energies": [4e-16, 4.4e-16]}, "kT = 3 eV": {"value": 3.2e-15, "with_the_methods'_highest_and_lowest_ionisation_energies": [3e-15, 3.2e-15]}, "kT = 5 eV": {"value": 2e-14, "with_the_methods'_highest_and_lowest_ionisation_energies": [1.9e-14, 2e-14]}, "kT = 10 eV": {"value": 9.9e-14, "with_the_methods'_highest_and_lowest_ionisation_energies": [9.7e-14, 9.9e-14]}}, "on_G₀W₀'s_levels": {"G₀W₀_levels_[binding_eV,kinetic_eV,electrons,make-up]": [[8.7, 31.9, 2, "49% C 2p, 31% Au 6s"], [10.4, 53.6, 2, "60% Au 5d, 31% C 2p"], [10.4, 59.4, 2, "72% Au 5d"], [10.7, 56.2, 2, "66% Au 5d, 21% C 2p"], [10.7, 64.3, 4, "88% Au 5d"], [13.2, 32.9, 4, "48% C 2p, 28% H 1s"], [13.4, 39.8, 2, "63% C 2p, 27% Au 5d"], [14.0, 29.8, 2, "50% C 2p, 45% H 1s"], [15.9, 34.6, 2, "63% C 2p, 25% H 1s"], [17.2, 26.2, 2, "65% C 2p, 26% H 1s"], [20.6, 35.1, 2, "35% C 2s, 35% H 1s"], [21.0, 34.3, 2, "52% C 2s, 40% H 1s"], [25.6, 40.4, 2, "64% C 2s, 20% H 1s"], [67.0, 68.7, 6, "100% Au 5p", "DFT's"], [115.7, 53.8, 2, "98% Au 5s", "DFT's"], [279.9, 435.5, 6, "99% C 1s", "DFT's"]], "BEB_cross_section_Å²": {"10 eV": 0.236, "12 eV": 1.16, "15 eV": 3.18, "20 eV": 6.74, "30 eV": 11.7, "50 eV": 15.5, "70 eV": 16.2, "100 eV": 15.8, "200 eV": 12.6, "500 eV": 7.42, "1000 eV": 4.51}, "its_peak": {"eV": 72, "Å²": 16.2}, "BEB_rate_coefficient_for_Maxwellian_electrons_m³_per_s": {"kT = 2 eV": 5.9e-16, "kT = 3 eV": 4.3e-15, "kT = 5 eV": 2.5e-14, "kT = 10 eV": 1.2e-13}, "agreement": "Its first level, at 8.73 eV, is 1% above ωB97M-V's vertical ionisation energy. Its peak is 15% above that on Hartree–Fock's levels, and its rate at kT = 3 eV is 33% above theirs."}, "in_ωB97M-V": {"dipole_moment_D": 3.47, "mean_polarisability_Å³": 10.8}, "atoms_in_ωB97X-D3(BJ)_Å": "Au 0.000 0.000 0.000; C 1.989 0.475 -0.188; H 2.113 1.561 -0.239; H 2.569 0.108 0.663; H 2.408 0.047 -1.102; C -1.920 -1.153 0.079; C -2.214 0.159 0.313; H -2.018 -1.581 -0.913; H -1.782 -1.851 0.897; H -2.554 0.809 -0.486; H -2.318 0.538 1.323", "run_times": ["ωB97X-D3(BJ) relaxations of a neutral species, with its vibrations, and its single points in four functionals and with spin–orbit coupling, and its ions at that structure, its Hartree–Fock orbitals and its dipole in small fields, in PySCF (11 atoms): 840 s on 4 vCPUs (AMD EPYC).", "ωB97X-D3(BJ) single points of a neutral and its cation, with the neutral's Hartree–Fock orbitals and G0W0 levels, in PySCF (11 atoms): 36 s on 4 vCPUs (Intel Xeon)."]}